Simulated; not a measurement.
{"formula": "Na3Cr2NpSe6", "space_group": "C2/m", "property": "effective masses", "method": {"name": "r²SCAN without spin–orbit coupling or phonons, as the bare bands' conductivity masses, averaged over each edge's carriers at 300 K", "program": "The DFT code and BoltzTraP2 26.3.1"}, "notes": ["A carrier's mass is the harmonic mean over directions.", "The distance to the next band is the least at one k-point, among the states within 0.1 eV of the edge.", "A density-of-states mass is that of one band with both spins which would hold as many carriers.", "The moments are held in their order, which a real crystal may have lost at 300 K. Another order, even of nearly the same energy, can halve or double a heavy mass.", "In reality an actinide's 5f bands are much changed by spin–orbit coupling and by correlation, which are left out, so the figures for any edge that is made of them are only a rough guide.", "Coordinates of k are in the reciprocal axes of the conventional cell.", "The remaining notes are on the crystal's structure and ground state.", "A partly filled 5f shell has several states in r²SCAN, and a calculation can end in one that is up to 0.1 eV per atom above the lowest, with another gap and another ranking of the magnetic orders.", "The ground state's moments on neptunium are the spins alone, without the orbital moments that spin–orbit coupling brings. The real moments on neptunium, and their order, may be quite different, or they may vanish.", "r²SCAN puts the filled 5f levels of neptunium too high and the empty ones too low, so the real gap may be much wider than r²SCAN's.", "With spin–orbit coupling a gap in r²SCAN is usually too narrow, so it needn't be nearer the real one than the gap without.", "r²SCAN can choose the wrong magnetic order, or give one to a crystal that really has none."], "caution": "Some of these results are doubtful; see the notes after them.", "structure": {"cell": {"a": 6.742, "b": 11.68, "c": 7.3, "beta": 108.2}, "sites": [["Na", "2a", 0, 0, 0], ["Na", "4g", 0, 0.3407, 0], ["Cr", "4h", 0, 0.1674, 0.5], ["Np", "2d", 0, 0.5, 0.5], ["Se", "4i", 0.2087, 0, 0.7154], ["Se", "8j", 0.2454, 0.1821, 0.2846]], "relaxed_in": "r²SCAN", "starting_structure": "a calculated one from the Alexandria database"}, "values": {"electron_mass_mₑ": 1.6, "electron_masses_by_direction_mₑ": {"at 2° from [101]": 1.0, "along b": 1.9, "at 3° from [10−1]": 3.3}, "electron_density_of_states_mass_mₑ": 2.2, "effective_density_of_conduction_states_at_300_K_per_cm3": 8.4e+19, "conduction_bottom_at": "zone-boundary point k = (0.5, 0.5, 0)", "distance_to_the_next_conduction_band_of_its_spin_eV": 0.0, "distance_to_the_conduction_bottom_of_the_other_spin_eV": 0.83, "hole_mass_mₑ": 3.0, "hole_masses_by_direction_mₑ": {"at 7° from [101]": 2.5, "along b": 3.3, "at 3° from [10−1]": 3.5}, "hole_density_of_states_mass_mₑ": 2.8, "effective_density_of_valence_states_at_300_K_per_cm3": 1.2e+20, "valence_top_at": "near k = (0, 0.33, 0)", "distance_to_the_next_valence_band_of_its_spin_eV": 0.3, "distance_to_the_valence_top_of_the_other_spin_eV": 1.09}, "ground_state": {"method": "r²SCAN", "program": "dft", "energy_above_hull_meV_per_atom": 35, "magnetic_order": "ferromagnetic"}, "notes_on_the_results": {"notes": ["The gap of these bands, 0.43 eV, is well under HSE06's, 1.16, so their edges may be other states than the real ones, or have other shapes.", "The real crystal may be a metal, without these band edges."], "on_the_method": {"known_error": "We have no test on magnets or on bands as narrow as its holes', whose masses depend strongly on the functional, and whose real carriers often hop as small polarons."}}, "run_times": {"this_property": ["r²SCAN single point with band energies, 7 runs (12 atoms, 180 k-points, spin-polarised): from 87 s (bands at 1 k-point) to 3.3 min (bands at 262 k-points) on 16 vCPUs (Intel Xeon), summing to 18 min.", "BoltzTraP2, band interpolation and Boltzmann transport (12 atoms, 7 bands, 616 irreducible k-points): 43 s on 4 vCPUs (AMD EPYC).", "Together these used 5.0 vCPU-hours."]}}